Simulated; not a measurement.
{"formula": "Ba2NiRhSi2", "space_group": "P-4m2", "property": "plasma frequency and Fermi velocity", "method": {"name": "r²SCAN+rVV10", "program": "The DFT code and BoltzTraP2 26.3.1", "known_error": "In our tests on 28 metals, its plasma frequencies missed the measured ones by 13% in the median and were mostly too high, most of all in the magnets Fe and FeSn, at 1.7 and 2.6 times the measured."}, "notes": ["BoltzTraP2 interpolated the bands from 1143 irreducible k-points. The sums over the Fermi surface are at 300 K, without spin–orbit coupling. The plasma frequency is Drude's, unscreened. All electrons are taken to have one mean free path λ, which isn't calculated. Correlations that make electrons heavier are left out.", "These are the figures of the magnetic order that is given, and can change much with that order."], "caution": "The crystal's structure or ground state is in some doubt; see the notes after the results.", "values": {"plasma_frequency_eV": 2.85, "rms_fermi_velocity_1e5_m_per_s": 4.36, "resistivity_times_mean_free_path_1e-16_ohm_m2": 27.3, "lowest_plasma_frequency_eV": 1.64, "highest_plasma_frequency_eV": 3.29, "resistivity_times_mean_free_path_along_best_axis_1e-16_ohm_m2": 20.4, "resistivity_times_mean_free_path_along_worst_axis_1e-16_ohm_m2": 83.5}, "structure": {"cell": {"a": 3.988, "c": 10.137}, "sites": [["Ba", "2g", 0, 0.5, 0.2937], ["Ni", "1a", 0, 0, 0], ["Rh", "1b", 0.5, 0.5, 0], ["Si", "2g", 0, 0.5, 0.8805]], "relaxed_in": "r²SCAN+rVV10", "starting_structure": "a calculated one from the Open Quantum Materials Database"}, "ground_state": {"method": "r²SCAN+rVV10", "program": "dft", "energy_above_hull_meV_per_atom": 39, "magnetic_order": "antiferromagnetic", "kind_of_order_is_decided_in_this_method": false}, "notes_on_the_results": {"notes": ["The plasma frequency is 3.29 eV in the ab plane and 1.64 along c, with a root mean square of 2.85. On their own k-mesh, these sums have 0.44 states per eV and atom at the Fermi level.", "The resistivity times λ is 20.4 × 10⁻¹⁶ Ω m² in the ab plane and 83.5 along c, with a harmonic mean of 27.3.", "The remaining notes are on the crystal's structure and ground state.", "The magnetic order is undecided, since the lowest states are too close to rank with confidence. DFT often gives a metal weak moments that the real one lacks, so this one's may not be real."]}, "run_times": {"this_property": ["r²SCAN+rVV10 single point with band energies, 10 runs (12 atoms, 392 k-points, spin-polarised): from 30 s (bands at 40 k-points) to 4.2 min (bands at 455 k-points) on 16 vCPUs, summing to 17 min.", "BoltzTraP2, band interpolation and Boltzmann transport, 5 runs (12 atoms, 16 bands): from 5 s (40 irreducible k-points) to 12 s (1,143 irreducible k-points) on 4 vCPUs (Intel Xeon), summing to 33 s.", "Together these used 4.7 vCPU-hours."]}}